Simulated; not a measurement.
{"formula": "C5H10N2O2", "space_group": "P2_1/c", "property": "orbital make-up of the electronic states", "method": {"name": "r²SCAN+rVV10, with Löwdin's projections of the states", "program": "our DFT code", "known_error": "In our tests on 61 crystals, our DFT code and VASP agreed within 0.05 eV on a centre and 1 point on a share nine times in ten, but another choice of orbitals often changes a share by 10 to 60% of itself, and typically moves a centre by 0.1 eV, or by 0.3 for an early metal's d and 0.7 for a metal's p."}, "notes": ["Our DFT code projects the states on free atoms' orbitals, made orthogonal by Löwdin's method, and our own script averages over energy, so counts and shares are approximate.", "A shell's centre is the mean energy of the middle 80% of its filled states, over all its element's atoms, and its marks are the means around their 10% and 90% points. Its count includes its share of the bonds, so a formally empty shell has one too.", "What a shell has below the lowest energy that is counted, as in the 2s bands of N, O and F, is left out, so its count can be short.", "Energies are from the valence-band top, and states are counted down to −12 eV. A shell may have gaps between its marks, so its centre is a mean and needn't be a level. Weight in a distant band can pull a mark far out, and the centre too.", "The shares of the highest filled and the lowest empty state are means over any states that are degenerate with them. Those within 0.3 eV can differ, since a flatter band nearby can outweigh that state.", "The rest of the states lies in shells that aren't named, such as most elements' outer s, or in no orbital, as between the atoms.", "The remaining notes are on the crystal's structure and ground state.", "In a crystal of molecules, the gap in r²SCAN+rVV10 was typically 35 to 45% narrower than by G₀W₀ in our tests."], "structure": {"cell": {"a": 6.384, "b": 9.417, "c": 11.885, "beta": 114.98}, "sites": [["C", "4e", -0.0005, 0.032, 0.1934], ["C", "4e", 0.2402, 0.5014, 0.7918], ["C", "4e", 0.3333, 0.5506, 0.1277], ["C", "4e", 0.426, 0.0846, 0.2727], ["C", "4e", 0.4299, 0.0474, 0.1488], ["H", "4e", 0.0158, 0.509, 0.4], ["H", "4e", 0.044, 0.644, 0.3042], ["H", "4e", 0.0319, 0.6396, 0.0101], ["H", "4e", 0.1296, 0.0319, 0.7923], ["H", "4e", 0.2562, 0.7614, 0.0953], ["H", "4e", 0.2505, 0.0219, 0.3842], ["H", "4e", 0.2781, 0.6143, 0.7899], ["H", "4e", 0.4086, 0.257, 0.0986], ["H", "4e", 0.3938, 0.1985, 0.2746], ["H", "4e", 0.4562, 0.1328, -0.0006], ["O", "4e", 0.2707, 0.0745, 0.5995], ["O", "4e", 0.4384, 0.5789, 0.6201], ["N", "4e", 0.1952, 0.6603, 0.0754], ["N", "4e", 0.4313, 0.155, 0.0771]], "relaxed_in": "r²SCAN+rVV10", "starting_structure": "a measured one from the Crystallography Open Database"}, "values": {"filled_shells": {"C 2p": {"electrons_per_atom": 2.6, "centre_eV": -4.44, "lower_mark_eV": -8.2, "upper_mark_eV": -2.1}, "H 1s": {"electrons_per_atom": 0.6, "centre_eV": -5.28, "lower_mark_eV": -9.5, "upper_mark_eV": -2.2}, "O 2p": {"electrons_per_atom": 4.7, "centre_eV": -2.7, "lower_mark_eV": -6.6, "upper_mark_eV": -0.4}, "N 2p": {"electrons_per_atom": 4.1, "centre_eV": -4.99, "lower_mark_eV": -9.2, "upper_mark_eV": -0.7}}, "shares_within_0.3_eV_of_the_valence_band_top_percent": {"O 2p": 67, "N 2p": 15, "C 2p": 14, "H 1s": 1, "the rest": 2}, "shares_within_0.3_eV_of_the_conduction_band_bottom_percent": {"C 2p": 49, "O 2p": 18, "N 2p": 17, "H 1s": 4, "the rest": 11}, "shares_of_the_highest_filled_state_percent": {"O 2p": 68, "C 2p": 15, "N 2p": 14, "H 1s": 1, "the rest": 2}, "shares_of_the_lowest_empty_state_percent": {"C 2p": 49, "O 2p": 17, "N 2p": 16, "H 1s": 5, "the rest": 13}}, "ground_state": {"method": "r²SCAN+rVV10", "program": "our DFT code", "energy_above_hull_meV_per_atom": 77, "magnetic_order": "none"}, "notes_on_the_results": {"notes": ["The remaining notes are on the crystal's structure and ground state.", "Its volume ends 5% smaller than in the measured structure from which it began. The calculation leaves out thermal and zero-point expansion."]}, "run_times": {"this_property": ["Our DFT code, r²SCAN+rVV10 single point with density of states (76 atoms, 36 k-points, 324-point k-mesh for the density of states): 92 s on 16 vCPUs (AMD EPYC)."]}}